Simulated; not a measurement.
{"title": "A matched pair for the selective deposition of Mo: MoO₂Cl₂, with no inhibitor, on Mo(110) and on nitrided HfO₂", "precursor": "MoO₂Cl₂ [dichlorodioxomolybdenum]", "co-reactant": "H₂ [hydrogen]", "series": ["Selective deposition: each precursor, with no inhibitor, on two surfaces. The first is bare Mo(110), and the second is aminated monoclinic HfO₂(001), with 3.8 bridging NH₂ and 3.8 bridging OH per nm²", "Selective deposition: MoO₂Cl₂ [dichlorodioxomolybdenum], with no inhibitor, on two surfaces. The first is bare Mo(110), and the second is each member in turn"], "method": "Plane-wave PAW DFT, on periodic slabs. Learned potentials quenched any glass and proposed the poses and paths, and r²SCAN+rVV10 refined the lowest, so it gives the structures, bond lengths and charges. The other functionals' energies are single points on those structures, with hybrids only where the slab has a gap. A lower pose or path may exist, and only a few sorts of first reaction were searched.", "known_errors": "Such calculations failed our test of whether they predict a measured selectivity. A kinetic rule, which we fixed beforehand, turned their energies into a call of growth on one surface, on the other, or with no selectivity. It was right for 22 of 50 published cases (44%), where always saying “no selectivity” is right for 25. Of the 25 selective cases it got 6 and had 3 backwards, and it called 9 of the other 25 selective. Where all the functionals agreed it was right for 19 of 38. On 24 further cases it got 11, as does that same guess. This tests the slabs, the energies and that rule together, and says nothing of any one energy's accuracy. The simpler comparisons of rates that are given here weren't tested themselves, and neither they nor the methods' agreement should be read as a forecast of whether or where a film grows. Each surface is one small, ideal patch, which is taken to stay as it is. A rate is that of the most reactive site that was found, however scarce, so a face with few such sites can seem as reactive as one with many. Steps, grain boundaries, dirt, later reactions, the precursor's decomposition in the gas and the growth of nuclei are left out, so a ratio of first steps' rates isn't a film's selectivity. This method's transition states missed our check against measurements: r²SCAN+rVV10 put 18 of 19, mostly of small molecules on silicon and metals, lower against the gas than experiments do, and was off by 0.38 eV on average (76% of their mean size, or 3.7 decades in a rate at 250 °C), and rev-vdW-DF2 by 0.30 eV (59%). A second check judged r²SCAN+rVV10's mean errors by pass marks that we fixed beforehand. Its measurements are mostly of small molecules, and its desorptions mostly of weakly bound ones, near 200 K. The 55 free-energy barriers to desorption from metals were 22% off, mostly too high, which passes, but is no better than guessing one value for all (rev-vdW-DF2 was 30% off, mostly too low, and misses). Without Au and Ag r²SCAN+rVV10's error is 32%, which would miss. The 31 on bare oxides and graphite were 18% off, which passes (rev-vdW-DF2 was 29% off, and misses). The 20 prefactors of desorption were 1.5 decades off, mostly too high, which only just passes, but is no better than guessing one value for all. The 16 free-energy barriers to a first reaction on metals were 26% off, mostly too low, which misses (rev-vdW-DF2 was 26% off, mostly too low, and misses). The 14 free-energy barriers to a layer's decomposition on metals were 51% off, mostly too high, which misses, and is no better than guessing one value for all (rev-vdW-DF2 was 50% off, and misses). The worst was four times too high, in a perfect layer that left its fragments no free site, and 3 more layers gave no value. The 10 chances that a precursor reacts at a collision were 4.2 decades off, too high in 8, which misses, and is no better than guessing one value for all (rev-vdW-DF2 was 4.0 decades off, too high in 8, and misses). About half of those references are our estimates from the dose that saturates a face, whereas the calculation is for its best site. The 12 chances that H₂ or CH₄ reacts at a collision with a metal were 1.6 decades off, too high in 12, which passes (rev-vdW-DF2 was 1.0 decades off, too high in 10, and passes). The 43 full layers' densities were 27% off, which misses. On metals the outcome was right for 42 of 43 molecules that react on heating, and 18 of 27 that leave whole, which misses. Another 5 of its slowest cases hadn't ended. No rate was checked for a precursor of Mo, Ru or Hf, on a native oxide, or for any precursor on a layer. The nitrided HfO₂ slab isn't in its lowest form. The values here count from the slab as it was prepared, unless they say otherwise. We didn't test whether a state has taken a lower form.", "definitions": "Energies are electronic ones, in eV, with no zero-point term. A binding energy, a top and a reaction energy count from the surface and the molecule apart, and are negative where they lie lower. A reaction's top is its highest saddle, or what stands in for one, and its products may lie higher still. Its barrier is that top above the whole molecule's bound state, as it's given. No barrier was searched between that state and the gas or a path's start, so the desorption barrier is taken as the binding's size. A reaction's values are those of the site where its path was followed, and its product may lie lower at another. A table of the fastest reaction's rates takes each method's own fastest at each temperature. A star marks what is bound to the surface, and ·H a molecule or ligand that has taken up a hydrogen.", "rates": {"about": "Rates are by transition-state theory, from each named method's energies on r²SCAN+rVV10's structures, with a value for each temperature. The spread is the range of the methods' logarithms. rev-vdW-DF2 and optB88-vdW are close kin, so their agreement shows little. Gases are ideal, with their translation, rigid rotation, symmetry number and spin. Calculated vibrations are r²SCAN+rVV10's harmonic ones, of the whole molecule and of the surface's light atoms that it engages. A small imaginary one counts as real, and any under 50 cm⁻¹ is raised to that. Estimated vibrations come from a rule of ours, which turns a gas's rigid motions into soft vibrations and is fitted to calculated ones, so their prefactors are only typical ones. On 919 calculated states, most of them outside that fit, it misses the free energy's thermal part by 12% on average (about 13-fold in a rate at 280 °C), and by far more with bulky ligands, so it's shifted to match a like calculated state where there is one. Every site is taken to cover 0.2 nm², to match the calculated one, to ignore its neighbours and to trap each molecule that strikes it while it's empty. Desorption follows from that by detailed balance. “At once” marks a constant over kT/h, about 10¹³ s⁻¹, where this theory fails and no spread is given. A reaction's rate is how fast an unreacted site is converted for good, if that were its only reaction. A product can fall back until its by-product leaves, or until a further step uses it up, which is assumed to take a second. Only the time that a site spends unreacted is counted, so a rate can exceed that step's. A reaction with no barrier, whose product lies below the bound molecule, is taken straight from the gas, with no wait as that molecule, so its rate is an upper limit. An H atom that splits off an arriving molecule on a metal is assumed not to return. The rate includes the wait for a molecule, so it can't exceed the collisions, and methods that all reach that limit may still differ on the barrier. Tunnelling, other conformers and a weakly bound molecule's free gliding are left out, so the spread isn't the whole error. These are single steps on an ideal face, and not rates of growth.", "celsius": [250, 400, 550], "pressures_Pa": {"precursor": 10, "co-reactant": 100}}, "surfaces": {"Mo(110)": {"is": "bare Mo(110)", "work_function_eV": {"r²SCAN+rVV10": 4.74}}, "nitrided HfO₂": {"is": "aminated monoclinic HfO₂(001), with 3.8 bridging NH₂ and 3.8 bridging OH per nm²", "slab's_band_edges_from_the_vacuum_eV": {"r²SCAN+rVV10": {"highest_filled": -6.02, "lowest_empty": -1.75}, "HSE06-D3(BJ)": {"highest_filled": -6.7, "lowest_empty": -1.33}}}}, "precursor_on_the_clean_surfaces": {"Mo(110)": {"cell": "1.12 nm², 64 atoms before the gas, 3×3 k-points and 540 eV", "doubts": ["Some of these results are doubtful; see the notes after them."], "whole_molecule": {"held_by": "4 bonds between its Mo and the face's Mo, 4 bonds between its O and the face's Mo and 5 bonds between its Cl and the face's Mo", "shortest_distances_Å": {"its Mo to the face's Mo": 2.39, "its O to the face's Mo": 1.91, "its Cl to the face's Mo": 2.51}, "its_most_stretched_bond": "Mo–Cl, by 27%", "bader_charge_of_the_bound_molecule_e": -2.42, "binding_energy_eV": {"r²SCAN+rVV10": -5.06, "rev-vdW-DF2": -4.54, "optB88-vdW": -4.52, "spread": "0.54 eV (11%)"}, "vibrations": "calculated", "desorption": {"log10_prefactor_per_second_at_400_C": 17.6, "log10_rate_constant_per_second": {"r²SCAN+rVV10": [-30.1, -19.5, -12.7], "rev-vdW-DF2": [-25.1, -15.5, -9.5], "optB88-vdW": [-24.9, -15.4, -9.4], "spread": [5.2, 4.1, 3.3]}}}, "fastest_reaction_by_r²SCAN+rVV10_at_400_C": {"equation": "MoO₂Cl₂ → MoO₂Cl* + Cl*", "doubts": ["Some of these results are doubtful; see the notes after them."], "sort": "scission of its Mo–Cl bond", "bader_charge_of_the_gas's_atoms_at_its_end_e": -2.71, "reaction_energy_eV": {"r²SCAN+rVV10": -5.98, "rev-vdW-DF2": -5.35, "optB88-vdW": -5.3, "spread": "0.68 eV (11%)"}, "vibrations": "calculated", "notes_on_the_results": {"doubts": ["No barrier was found on the path to its product, so its rate is an upper limit.", "Its reaction energy is that of a lower form of the product, to which no way was calculated."]}}, "log10_rate_of_the_fastest_reaction_per_site_per_second": {"r²SCAN+rVV10": [4.2, 4.2, 4.1], "rev-vdW-DF2": [4.2, 4.2, 4.1], "optB88-vdW": [4.2, 4.2, 4.1], "spread": [0.0, 0.0, 0.0]}, "other_reactions": [{"equation": "MoO₂Cl₂ → MoOCl* + O* + Cl*, in which further bonds part too", "doubts": ["Some of these results are doubtful; see the notes after them."], "r²SCAN+rVV10": {"top_eV": -5.16, "reaction_energy_eV": -6.15}, "notes_on_the_results": {"doubts": ["Another proposed path, which might be lower, came to nothing in DFT.", "One of its bonds parts where no saddle was located, so its saddle is that of another stage.", "Bonds other than its own changed too, and the energies include that."]}}], "notes_on_the_results": {"doubts": ["The bound molecule has a bond far longer than in the gas (Mo–Cl, by 27%), so it's only loosely called whole.", "The single point of the bound molecule has a force of 0.18 eV/Å, where the run that made its structure had 0.02. That run had no spin, and the single point has moments."]}}, "nitrided HfO₂": {"cell": "1.06 nm², 128 atoms before the gas, 1×1 k-points and 540 eV", "doubts": ["Some of these results are doubtful; see the notes after them."], "whole_molecule": {"held_by": "1 bond between its Mo and the face's O, 1 bond between its Cl and the face's Hf, 1 hydrogen bond between its Cl and the face's H and 2 hydrogen bonds between its O and the face's H", "shortest_distances_Å": {"its Mo to the face's O": 1.98, "its Cl to the face's Hf": 2.71, "its Cl to the face's H": 2.44}, "its_most_stretched_bond": "Mo–Cl, by 17%", "bader_charge_of_the_bound_molecule_e": -0.25, "binding_energy_eV": {"r²SCAN+rVV10": -1.92, "rev-vdW-DF2": -1.52, "optB88-vdW": -1.68, "HSE06-D3(BJ)": -2.14, "ωB97M-V": -2.01, "spread": "0.62 eV (32%)"}, "vibrations": "calculated", "desorption": {"log10_prefactor_per_second_at_400_C": 17.7, "log10_rate_constant_per_second": {"r²SCAN+rVV10": [0.6, 4.4, 6.8], "rev-vdW-DF2": [4.5, 7.4, 9.3], "optB88-vdW": [2.8, 6.2, 8.3], "HSE06-D3(BJ)": [-1.6, 2.8, 5.5], "ωB97M-V": [-0.2, 3.8, 6.3], "spread": [6.1, 4.6, 3.8]}}}, "fastest_reaction_by_r²SCAN+rVV10_at_400_C": {"equation": "N–H* + MoO₂Cl₂ → N–MoO₂Cl* + HCl", "doubts": ["Some of these results are doubtful; see the notes after them."], "sort": "exchange of its Cl with the face's N–H", "lengths_at_its_top_Å": {"N–H, parting": 1.7, "H–Cl, forming": 1.38, "Mo–N, forming": 2.11}, "barrier_eV": {"r²SCAN+rVV10": 1.07, "rev-vdW-DF2": 1.09, "optB88-vdW": 1.11, "HSE06-D3(BJ)": 1.24, "ωB97M-V": 1.15, "spread": "0.17 eV (16%)"}, "top_eV": {"r²SCAN+rVV10": -0.85, "rev-vdW-DF2": -0.43, "optB88-vdW": -0.57, "HSE06-D3(BJ)": -0.9, "ωB97M-V": -0.86, "spread": "0.47 eV (55%)"}, "reaction_energy_with_the_by_product_in_the_gas_eV": {"r²SCAN+rVV10": -0.62, "rev-vdW-DF2": -0.32, "optB88-vdW": -0.42, "HSE06-D3(BJ)": -0.72, "ωB97M-V": -0.71, "spread": "0.40 eV (65%)"}, "desorption_barrier_of_the_by_product_eV": {"r²SCAN+rVV10": 0.65, "rev-vdW-DF2": 0.54, "optB88-vdW": 0.59, "HSE06-D3(BJ)": 0.6, "ωB97M-V": 0.54, "spread": "0.11 eV (17%)"}, "vibrations": "calculated", "log10_prefactor_per_second_at_400_C": 12.6, "notes_on_the_results": {"doubts": ["One of its bonds parts where no saddle was located, so its saddle is that of another stage."]}}, "log10_rate_of_the_fastest_reaction_per_site_per_second": {"r²SCAN+rVV10": [3.3, 4.1, 3.8], "rev-vdW-DF2": [3.1, 2.4, 1.9], "optB88-vdW": [3.5, 3.6, 2.9], "HSE06-D3(BJ)": [1.8, 3.9, 3.9], "ωB97M-V": [2.7, 4.1, 3.8], "spread": [1.7, 1.7, 2.0]}, "other_reactions": [{"equation": "MoO₂Cl₂ → MoO₂Cl* + Cl*", "doubts": ["Its top is the highest structure on the lowest way through all that DFT's search calculated, and may be no true saddle."], "r²SCAN+rVV10": {"top_eV": -1.48, "reaction_energy_eV": -1.81}, "notes_on_the_results": {"doubts": ["At 400 °C its product mostly falls back."]}}, {"equation": "O–H* + MoO₂Cl₂ → O–MoO₂Cl* + HCl", "doubts": ["Some of these results are doubtful; see the notes after them."], "r²SCAN+rVV10": {"top_eV": -0.72, "reaction_energy_with_the_by_product_in_the_gas_eV": -0.73}, "notes_on_the_results": {"doubts": ["Another proposed path, which might be lower, came to nothing in DFT.", "Its saddle is very loose, or another motion's.", "A path with a saddle 0.55 eV lower was passed over, for its poorer product or its other stages."]}}, {"equation": "MoO₂Cl₂ → MoO₂Cl(H)* + Cl*, with what it took from the face in brackets, in which further bonds part too", "doubts": ["Some of these results are doubtful; see the notes after them."], "r²SCAN+rVV10": {"top_eV": -0.69, "reaction_energy_eV": -1.78}, "notes_on_the_results": {"doubts": ["At 400 °C its product mostly falls back.", "Its saddle is very loose, or another motion's.", "Bonds other than its own changed too, and the energies include that.", "A path with a saddle 0.32 eV lower was passed over, for its poorer product or its other stages."]}}], "notes_on_the_results": {"doubts": ["D3's coefficients for Mo switch near these structures, by a step of about 0.11 eV for each such atom, so HSE06-D3(BJ)'s values are less sure."]}}}, "co_reactant_on_the_clean_surface": {"Mo(110)": {"cell": "1.12 nm², 64 atoms before the gas, 3×3 k-points and 510 eV", "whole_molecule": {"held_by": "2 bonds between its H and the face's Mo", "shortest_distances_Å": {"its H to the face's Mo": 1.88}, "its_most_stretched_bond": "H–H, by 17%", "bader_charge_of_the_bound_molecule_e": -0.17, "binding_energy_eV": {"r²SCAN+rVV10": -0.5, "rev-vdW-DF2": -0.4, "optB88-vdW": -0.35, "spread": "0.15 eV (30%)"}, "vibrations": "calculated", "desorption": {"log10_prefactor_per_second_at_400_C": 14.4, "log10_rate_constant_per_second": {"r²SCAN+rVV10": [10.2, 11.2, 11.7], "rev-vdW-DF2": [11.1, 11.9, 12.3], "optB88-vdW": [11.6, 12.3, 12.6], "spread": [1.4, 1.1, 0.9]}}}, "fastest_reaction_by_r²SCAN+rVV10_at_400_C": {"equation": "H₂ → H* + H*", "doubts": ["Some of these results are doubtful; see the notes after them."], "sort": "scission of its H–H bond", "lengths_at_its_top_Å": {"H–H, parting": 1.06}, "bader_charge_of_the_gas's_atoms_at_its_end_e": -0.98, "barrier_eV": {"r²SCAN+rVV10": 0.05, "rev-vdW-DF2": 0.07, "optB88-vdW": 0.08, "spread": "0.03 eV"}, "top_eV": {"r²SCAN+rVV10": -0.45, "rev-vdW-DF2": -0.34, "optB88-vdW": -0.27, "spread": "0.18 eV (40%)"}, "reaction_energy_eV": {"r²SCAN+rVV10": -1.62, "rev-vdW-DF2": -1.41, "optB88-vdW": -1.33, "spread": "0.29 eV (18%)"}, "vibrations": "calculated", "log10_prefactor_per_second_at_400_C": 13.0, "notes_on_the_results": {"doubts": ["By r²SCAN+rVV10 at 400 °C its H could return within a second, so its rate holds only if that H is carried off."]}}, "log10_rate_of_the_fastest_reaction_per_site_per_second": {"r²SCAN+rVV10": [6.2, 6.2, 6.1], "rev-vdW-DF2": [6.2, 6.1, 6.0], "optB88-vdW": [6.2, 6.0, 5.9], "spread": [0.0, 0.2, 0.2]}}}, "comparison": {"about": "These are calculated steps on ideal slabs, and no forecast of whether or where a film grows, even where the methods agree. A rule that we built on such steps called 22 of 50 published cases of selective deposition rightly (44%), where always saying “no selectivity” gets 25. What follows comes from the same states as the rates above. The precursor's uptake is how often an empty site gains it for at least a second. Where the bound molecule stays that long, every collision is assumed to count, less any that a calculated saddle before that state turns back. Otherwise it's the collisions times the chance of its likeliest reaction that leaves its central atom there. It has a range where a product can fall back or carry that atom off, or where the whole molecule, if it ignored its neighbours, would fill most sites but leaves within a second, as the further step that uses that state up takes a second or no time. Where r²SCAN+rVV10 has a by-product leave within that second, its calculated exit is the further step, and gives no range.", "log10_of_the_precursor's_uptake_on_Mo(110)_over_that_on_nitrided HfO₂": {"r²SCAN+rVV10": [0.0, 0.0, 0.3], "rev-vdW-DF2": [0.9, "0.0 to 1.8", "0.2 to 2.3"], "optB88-vdW": [0.1, 0.6, "0.0 to 1.2"], "spread": [0.9, 1.8, 2.0]}, "at_400_C": "By r²SCAN+rVV10, on Mo(110) the precursor binds by 5.1 eV and stays, and is assumed to be taken up at every collision, which is an upper limit, as any barrier on its way in is left out. On Mo(110) its bound state already has a bond far longer than in the gas, and so is partly reacted. On nitrided HfO₂ the precursor is taken up by reacting (N–H* + MoO₂Cl₂ → N–MoO₂Cl* + HCl), at about 10^4 s⁻¹. On nitrided HfO₂ part of that reaction's way has no calculated top, so the rate may be too high. Its calculated uptake is within tenfold on the two by r²SCAN+rVV10 and optB88-vdW, but left undecided between the two by rev-vdW-DF2. It's over 1 s⁻¹ on both by all 3 methods."}, "run_times": {"about": "Measured hours of all the calculations that this pair draws on, most of which other records share. A card is a GPU.", "programs": ["dft", "dft", "PET-MAD-S 1.6.0", "simple-dftd3 1.7"], "r²SCAN+rVV10": {"core_hours": 504.4}, "rev-vdW-DF2": {"core_hours": 28.22}, "optB88-vdW": {"core_hours": 27.74}, "HSE06-D3(BJ)": {"core_hours": 99.89}, "ωB97M-V": {"core_hours": 262.06}, "searches, and other runs": {"core_hours": 136.59, "card_hours": 0.15}}}